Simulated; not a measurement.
{"formula": "Sc2Mg", "space_group": "C2/m", "property": "Bader charges", "method": {"name": "r²SCAN, with Bader's analysis of the density", "program": "our DFT code", "known_error": "In our tests on over 100 crystals, our DFT code's and VASP's mean charges of an element differed by 0.01 e in the median, and by about 0.3 e at most, in perchlorates, where our DFT code's match a calculation with all the electrons."}, "notes": ["A Bader charge is not an oxidation state: in a salt it's usually smaller, and in an alloy it also counts how the atoms share the space.", "Our own script averages the atoms' charges, and gives any maximum of the density on a bond between two like atoms of a non-metal or metalloid to those atoms.", "Electrons between the atoms, as in an electride, count as an atom's unless the density has a maximum there.", "The remaining notes are on the crystal's structure and ground state.", "r²SCAN can give a metal moments that are too large, or that the real one lacks, and can choose the wrong order."], "caution": "Some of these results are doubtful; see the notes after them.", "structure": {"cell": {"a": 11.967, "b": 3.259, "c": 7.723, "beta": 104.53}, "sites": [["Sc", "4i", 0.0261, 0, 0.3077], ["Sc", "4i", 0.3043, 0, 0.3647], ["Mg", "4i", 0.3609, 0, 0.9757]], "relaxed_in": "r²SCAN", "starting_structure": "a calculated one from the Alexandria database"}, "values": {"mean_charges_e": {"Sc": null, "Mg": -0.14}, "mean_basin_volumes_Å3": {"Sc": 20.3, "Mg": 23.7}, "electrons_outside_the_atoms_per_formula_unit": null}, "ground_state": {"method": "r²SCAN", "program": "our DFT code", "energy_above_hull_meV_per_atom": 27, "magnetic_order": "antiferromagnetic"}, "notes_on_the_results": {"notes": ["The density has maxima away from the nuclei, whose 1.02 electrons per formula unit belong to no atom.", "Some are so faint that a small change of the density could remove them. Sc has +0.58 e with them and about +0.34 without, so its charge is not settled.", "The basins leave out 12% of the cell, where the density is under 0.001 electrons per bohr³ or belongs to no atom.", "The remaining notes are on the crystal's structure and ground state.", "Another structure of this formula, one from the Materials Project in space group Cmcm, lies 21 meV per atom below the crystal."]}, "run_times": {"this_property": ["Our DFT code, r²SCAN single point with Bader charges (12 atoms, 384 k-points, spin-polarised): 6.5 min on 16 vCPUs (Intel Xeon)."]}}